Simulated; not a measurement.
{"formula": "YCoH4", "space_group": "Cmcm", "property": "band gap", "method": {"name": "HSE06, without phonons or spin–orbit coupling", "program": "dft", "known_error": "In our tests on 44 magnetic insulators of 3d metals, HSE06 missed the measured gap, mostly an edge of absorption, by 0.7 eV on average, and was usually too wide."}, "notes": ["Whether the gap is direct is judged in the zone of the magnetic cell, which is twice as large as the crystal's primitive cell and folds its bands.", "HSE06 can open a false gap in a magnetic chalcogenide, pnictide or intermetallic compound of V, Cr, Fe, Co or Ni that is really a metal, or make a real gap far too wide: in one of our tests three times the measured one.", "The remaining notes are on the crystal's structure and ground state.", "A non-collinear magnetic order, of which none was calculated, may be lower.", "r²SCAN can choose the wrong magnetic order, or give one to a crystal that really has none."], "caution": "The crystal's structure or ground state is in some doubt; see the notes after the results.", "structure": {"cell": {"a": 3.582, "b": 11.611, "c": 4.742}, "sites": [["Y", "4c", 0, 0.3663, 0.25], ["Co", "4c", 0, 0.0965, 0.25], ["H", "4a", 0, 0, 0], ["H", "4c", 0, 0.5918, 0.25], ["H", "8f", 0, 0.193, 0.0007]], "relaxed_in": "r²SCAN", "starting_structure": "a calculated one from the Alexandria database"}, "values": {"band_gap_eV": 1.17, "gap_type": "indirect", "least_direct_gap_eV": 1.6}, "ground_state": {"method": "r²SCAN", "program": "dft", "energy_above_hull_meV_per_atom": 0, "band_gap_eV": 0.11, "magnetic_order": "antiferromagnetic"}, "notes_on_the_results": {"notes": ["The remaining notes are on the crystal's structure and ground state.", "Calculated moments can open a gap as narrow as this crystal's in one that is really a metal, as r²SCAN's do in TaSe₂, though a real gap may also be wider."]}, "run_times": {"this_property": ["HSE06 single point with band energies (24 atoms, 50 k-points, bands at 7 k-points, spin-polarised): 1.8 min on 16 vCPUs (Intel Xeon)."]}}